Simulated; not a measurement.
{"formula": "ZrTa4Nb5", "space_group": "P4/mmm", "property": "electric field gradients and quadrupole couplings", "method": {"name": "r²SCAN", "program": "dft", "known_error": "In our tests on 74 crystals, 83 quadrupole couplings of various elements lay typically 10% from the measured ones, and within 25% four times in five, though small ones can be far off."}, "notes": ["The gradients are for atoms at rest. Vzz is the tensor's principal value of largest size. A coupling is the size of eQVzz/h, for the isotope's tabulated quadrupole moment Q (Stone, IAEA, INDC(NDS)-0833, 2021). A site's number counts its element's sites in the structure's order.", "Spin–orbit coupling is left out, which can move the gradients at and beside Ta. In our tests it moved some heavy elements' by next to nothing, and Bi's in Bi₂Se₃ by over half."], "caution": "Some of these results are doubtful; see the notes after them.", "values": {"sites": {"Zr": {"Vzz_1e21_V_per_m2": -4.46, "asymmetry": 0.0, "isotope": "91Zr", "quadrupole_coupling_size_MHz": 19.0, "highest_NQR_line_MHz": 5.7}, "Ta1": {"Vzz_1e21_V_per_m2": 5.59, "asymmetry": 0.0, "isotope": "181Ta", "quadrupole_coupling_size_MHz": 429, "highest_NQR_line_MHz": 91.9}, "Ta2": {"Vzz_1e21_V_per_m2": -1.34, "asymmetry": 0.0, "isotope": "181Ta", "quadrupole_coupling_size_MHz": 103, "highest_NQR_line_MHz": 22.0}, "Nb1": {"Vzz_1e21_V_per_m2": 0.74, "asymmetry": 0.0, "Vzz_axis": "along c", "isotope": "93Nb", "quadrupole_coupling_size_MHz": 5.72, "highest_NQR_line_MHz": 0.954}, "Nb2": {"Vzz_1e21_V_per_m2": 2.32, "asymmetry": 0.0, "Vzz_axis": "along c", "isotope": "93Nb", "quadrupole_coupling_size_MHz": 17.9, "highest_NQR_line_MHz": 2.99}, "Nb3": {"Vzz_1e21_V_per_m2": -1.4, "asymmetry": 0.0, "Vzz_axis": "along c", "isotope": "93Nb", "quadrupole_coupling_size_MHz": 10.8, "highest_NQR_line_MHz": 1.8}}}, "structure": {"cell": {"a": 3.315, "c": 16.828}, "sites": [["Zr", "1a", 0, 0, 0], ["Ta", "2g", 0, 0, 0.2056], ["Ta", "2g", 0, 0, 0.4028], ["Nb", "1d", 0.5, 0.5, 0.5], ["Nb", "2h", 0.5, 0.5, 0.1117], ["Nb", "2h", 0.5, 0.5, 0.3037]], "relaxed_in": "r²SCAN", "starting_structure": "a calculated one from the Alexandria database"}, "ground_state": {"method": "r²SCAN", "program": "dft", "energy_above_hull_meV_per_atom": 40, "magnetic_order": "none"}, "notes_on_the_results": {"notes": ["At Nb1, a coarser mesh of k-points changes the gradient by 17%.", "At Nb3, a coarser mesh of k-points changes the gradient by 7%.", "By Löwdin's projections, Nb1's d orbitals hold 4.42 electrons, and dxy + dx²−y² − (dxz + dyz)/2 − dz² is +0.01, with z along the axis of Vzz; Nb2's d orbitals hold 4.41 electrons, and dxy + dx²−y² − (dxz + dyz)/2 − dz² is −0.02, with z along the axis of Vzz; Nb3's d orbitals hold 4.39 electrons, and dxy + dx²−y² − (dxz + dyz)/2 − dz² is +0.01, with z along the axis of Vzz. These counts move charge from anions to cations, so they compare only between sites with like neighbours, and to about 0.03 electron. A positive imbalance makes Vzz more positive, but uneven p orbitals, which aren't counted, often outweigh it.", "At Zr, Ta1 and Ta2, a coarser mesh of k-points may change the gradient by up to a quarter, or by 0.04 × 10²¹ V/m² where it is small."]}, "run_times": {"this_property": ["r²SCAN single point with electric field gradients (10 atoms, 2,166 k-points): 13 s on 16 vCPUs (AMD EPYC).", "r²SCAN single point with electric field gradients (10 atoms, 1,024 k-points): 30 s on 4 vCPUs (AMD EPYC).", "r²SCAN single point (10 atoms, 484 k-points): 23 s on 4 vCPUs (AMD EPYC).", "Together these used 7.0 vCPU-minutes."]}}